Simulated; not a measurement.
{"formula": "Bi4In2S9", "space_group": "P-3c1", "property": "band gap", "method": {"name": "HSE06, without phonons or spin–orbit coupling, but for the values that name the coupling", "program": "dft", "known_error": "In our tests on 56 compounds of Tl, Pb or Bi, HSE06 without spin–orbit coupling missed the measured gap by 0.5 eV on average, and was usually too wide."}, "notes": ["The change that spin–orbit coupling makes to the gap is from HSE06 made self-consistent with it.", "In our tests on 16 gaps under 4 eV, HSE06 with the coupling was 0.2 eV narrower than measured on average, and it can be 1 eV narrower in an ionic crystal.", "The remaining notes are on the crystal's structure and ground state.", "The ground state's band edges weren't searched for again with spin–orbit coupling, so its gap with that may be too wide. The ground state's two gaps alone don't show whether spin–orbit coupling has inverted the bands."], "values": {"band_gap_eV": 1.26, "gap_type": "direct", "valence_top_at": "Γ", "conduction_bottom_at": "Γ", "least_direct_gap_eV": 1.26, "band_gap_with_spin_orbit_eV": 0.86, "least_direct_gap_with_spin_orbit_eV": 0.86}, "structure": {"cell": {"a": 6.896, "c": 18.559}, "sites": [["Bi", "4d", "1/3", "2/3", 0.02], ["Bi", "4d", "1/3", "2/3", 0.3137], ["In", "4c", 0, 0, 0.1509], ["S", "6f", 0.2833, 0, 0.25], ["S", "12g", 0.0316, 0.348, 0.9142]], "relaxed_in": "r²SCAN+rVV10", "starting_structure": "a calculated one from the Alexandria database"}, "ground_state": {"method": "r²SCAN+rVV10", "program": "dft", "energy_above_hull_meV_per_atom": 69, "band_gap_eV": 0.95, "band_gap_with_spin_orbit_eV": 0.61, "magnetic_order": "none"}, "run_times": {"this_property": ["HSE06 single point with band energies (30 atoms, 36 k-points, bands at 2 k-points): 52 s on 32 vCPUs (AMD EPYC).", "HSE06 single point with band energies (30 atoms, 9 k-points, bands at 3 k-points): 57 s on 16 vCPUs (AMD EPYC).", "HSE06+SOC single point (30 atoms, 36 k-points): 8.4 min on 32 vCPUs (Intel Xeon).", "Together these used 5.2 vCPU-hours."]}}